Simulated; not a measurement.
{"formula": "ZrTe4", "space_group": "P4/mcc", "property": "relaxed structure and formation energy", "method": {"name": "r²SCAN+rVV10", "program": "dft", "known_error": "On compounds with a large volume per atom in our tests, it missed measured formation enthalpies by 0.06 eV per atom and volumes by 1.7% on average. Its competing phases and elements may have used any of our builds. Put on one zero, their energies agreed within 0.13 meV per atom in nine of ten, but about one magnetic run in fifty ended in another state."}, "notes": ["A learned potential took the relaxation's first steps, and DFT finished it. No distortion of lower symmetry was looked for, except any that an order of spins or orbitals brings, so the crystal may be unstable against one.", "The values with spin–orbit coupling rest on a further run, with no atom moved. All the others leave it out.", "The hull is built from a list of measured and predicted phases of these elements, in the same method. Most of those were relaxed by a learned potential and then loosely by DFT, which in a few left the potential's cell as it was.", "In our tests the cohesive energies of 22 transition metals missed by 0.4 eV per atom on average, and a compound carries its elements' errors in proportion.", "The states at the Fermi level are averaged over about 0.1 eV.", "The formation energy is relative to ω-Zr (lower in r²SCAN+rVV10 than its usual form) and trigonal Te.", "Our list of phases has no other structure of this formula, so none was compared."], "structure": {"cell": {"a": 6.582, "c": 7.273}, "sites": [["Zr", "2a", 0, 0, 0.25], ["Te", "8m", 0.141, 0.3336, 0]], "relaxed_in": "r²SCAN+rVV10", "before_relaxation": {"source": "a calculated one, made by putting other elements into a structure from the Materials Project or the Crystallography Open Database and relaxing it with the learned potential PET-OMat", "space_group": "P4/mcc", "cell": {"a": 6.655, "c": 7.284}, "sites": [["Zr", "2a", 0, 0, 0.25], ["Te", "8m", 0.1378, 0.332, 0]]}}, "values": {"formation_energy_eV_per_atom": -0.657, "energy_above_hull_meV_per_atom": 19, "cohesive_energy_eV_per_atom": 3.86, "band_gap_eV": 0.0, "states_at_fermi_level_per_eV_per_atom": 0.24, "unenhanced_sommerfeld_coefficient_mJ_per_K2_per_mol_of_atoms": 0.57, "density_g_per_cm3": 6.34, "volume_Å3_per_atom": 31.51, "magnetic_order": "none", "formation_energy_with_spin_orbit_eV_per_atom": -0.653, "band_gap_with_spin_orbit_eV": 0.0, "states_at_fermi_level_with_spin_orbit_per_eV_per_atom": 0.27, "dimensions_of_bonding": 3, "is_polar": false, "nearest_neighbours_Å": {"Te–Te": 2.87, "Zr–Te": 3.0}, "neighbours": {"Zr": "8 Te at 3.00 Å and 2 Zr at 3.64 Å [ZrTe₈ square antiprism]", "Te": "3 Te (1 at 2.87 and 2 at 3.37 Å) and 2 Zr at 3.00 Å"}, "lowest_mixture_of_other_formulas": [{"formula": "ZrTe5", "space_group": "Cmcm", "share_of_atoms": 0.6, "formation_energy_eV_per_atom": -0.573, "structure_is_from": "the Materials Project"}, {"formula": "ZrTe3", "space_group": "P2_1/m", "share_of_atoms": 0.4, "formation_energy_eV_per_atom": -0.831, "structure_is_from": "the Materials Project"}], "energy_above_that_mixture_meV_per_atom": 19}, "notes_on_the_results": {"notes": ["Through its 8 Te, Zr shares faces with 2 Zr.", "The relaxed crystal is itself among the listed phases, one from Alexandria.", "No lower state came from starting with parallel spins.", "Its electrons could fill whole bands, but these overlap the next by at least 0.84 eV."]}, "run_times": {"relaxation_and_ground_state": ["r²SCAN+rVV10 single point, 5 runs (10 atoms): from 9 s (96 k-points, spin-polarised, light settings) to 22 s (288 k-points) on 4 vCPUs, summing to 66 s.", "r²SCAN+rVV10 relaxation (10 atoms, 128 k-points, 6 steps): 11 s on 16 vCPUs (Intel Xeon).", "r²SCAN+rVV10 single point with band energies (10 atoms, 150 k-points, bands at 98 k-points): 12 s on 16 vCPUs (AMD EPYC).", "r²SCAN+rVV10 single point with density of states (10 atoms, 64 k-points, 512-point k-mesh for the density of states): 6 s on 16 vCPUs (AMD EPYC).", "r²SCAN+rVV10+SOC single point with density of states (10 atoms, 64 k-points, 512-point k-mesh for the density of states): 22 s on 16 vCPUs (AMD EPYC).", "Together these used 18 vCPU-minutes."]}}